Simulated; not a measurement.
{"formula": "Ba2La2MgTi3O12", "space_group": "P-3", "property": "orbital make-up of the electronic states", "method": {"name": "r²SCAN, with Löwdin's projections of the states", "program": "our DFT code", "known_error": "In our tests on 61 crystals, our DFT code and VASP agreed within 0.05 eV on a centre and 1 point on a share nine times in ten, but another choice of orbitals often changes a share by 10 to 60% of itself, and typically moves a centre by 0.1 eV, or by 0.3 for an early metal's d and 0.7 for a metal's p."}, "notes": ["Our DFT code projects the states on free atoms' orbitals, made orthogonal by Löwdin's method, and our own script averages over energy, so counts and shares are approximate.", "A shell's centre is the mean energy of the middle 80% of its filled states, over all its element's atoms, and its marks are the means around their 10% and 90% points. Its count includes its share of the bonds, so a formally empty shell has one too.", "What a shell has below the lowest energy that is counted, as in the 2s bands of N, O and F, is left out, so its count can be short.", "Energies are from the valence-band top, and states are counted down to −12 eV, or −17 for Ba 5p. A shell may have gaps between its marks, so its centre is a mean and needn't be a level. Weight in a distant band can pull a mark far out, and the centre too.", "The shares of the highest filled and the lowest empty state are means over any states that are degenerate with them. Those within 0.3 eV can differ, since a flatter band nearby can outweigh that state.", "The rest of the states lies in shells that aren't named, such as most elements' outer s, or in no orbital, as between the atoms. Most metals' empty p shells aren't projected on, so their neighbours' counts and shares take in part of that weight.", "The empty d shell of Ba is projected on for the shares, and not for the counts.", "The d shells of Ba and La are wide enough to take in part of the neighbours' states, so their weight in the filled states can be too high.", "The f shell of La is empty in the free atom, so its count is mixed in from other states, and its weight in the filled states depends much on the projection.", "These states are calculated without spin–orbit coupling, which would split Ba 5p.", "The remaining notes are on the crystal's structure and ground state.", "The gap in r²SCAN is typically 20 to 30% too narrow, by our tests."], "values": {"filled_shells": {"Ba 5p": {"electrons_per_atom": 5.9, "centre_eV": -10.01, "lower_mark_eV": -10.4, "upper_mark_eV": -7.9}, "La 5d": {"electrons_per_atom": 1.1, "centre_eV": -2.47, "lower_mark_eV": -3.8, "upper_mark_eV": -0.8}, "La 4f": {"electrons_per_atom": 0.2, "centre_eV": -1.56, "lower_mark_eV": -3.2, "upper_mark_eV": -0.6}, "Ti 3d": {"electrons_per_atom": 2.0, "centre_eV": -2.96, "lower_mark_eV": -4.0, "upper_mark_eV": -1.6}, "O 2p": {"electrons_per_atom": 5.0, "centre_eV": -1.95, "lower_mark_eV": -3.7, "upper_mark_eV": -0.5}}, "shares_within_0.3_eV_of_the_valence_band_top_percent": {"O 2p": 95, "La 5d": 1, "Ba 5d": 1, "Ti 3d": 1, "the rest": 2}, "shares_within_0.3_eV_of_the_conduction_band_bottom_percent": {"Ti 3d": 92, "O 2p": 5, "Ba 5d": 2, "the rest": 1}, "shares_of_the_highest_filled_state_percent": {"O 2p": 97, "Ti 3d": 1, "the rest": 2}, "shares_of_the_lowest_empty_state_percent": {"Ti 3d": 91, "Ba 5d": 4, "O 2p": 4}}, "structure": {"cell": {"a": 5.627, "c": 27.26}, "sites": [["Ba", "2c", 0, 0, 0.3728], ["Ba", "2d", "1/3", "2/3", 0.2885], ["Ba", "2d", "1/3", "2/3", 0.5423], ["La", "2c", 0, 0, 0.1228], ["La", "2d", "1/3", "2/3", 0.0408], ["La", "2d", "1/3", "2/3", 0.7948], ["Mg", "1a", 0, 0, 0], ["Mg", "2d", "1/3", "2/3", 0.1638], ["Ti", "1b", 0, 0, 0.5], ["Ti", "2c", 0, 0, 0.2444], ["Ti", "2d", "1/3", "2/3", 0.4152], ["Ti", "2d", "1/3", "2/3", 0.6696], ["Ti", "2d", "1/3", "2/3", 0.9179], ["O", "6g", 0.001, 0.4963, 0.3729], ["O", "6g", 0.0116, 0.4368, 0.8774], ["O", "6g", 0.0955, 0.314, 0.2043], ["O", "6g", 0.1009, 0.7564, 0.9585], ["O", "6g", 0.1551, 0.3421, 0.7126], ["O", "6g", 0.1651, 0.8321, 0.4576]], "relaxed_in": "r²SCAN", "starting_structure": "a calculated one from the Materials Project"}, "ground_state": {"method": "r²SCAN", "program": "our DFT code", "energy_above_hull_meV_per_atom": 9, "magnetic_order": "none"}, "notes_on_the_results": {"notes": ["The highest energy at which Ba 5p holds most of the states is −9.61 eV, and the next band begins 5.10 eV above that.", "The remaining notes are on the crystal's structure and ground state.", "The crystal's relaxation began in space group P-1 with 60 atoms in the primitive cell, and ended within 0.03 Å of the higher symmetry of space group P-3."]}, "run_times": {"this_property": ["Our DFT code, r²SCAN single point with density of states, 2 runs (60 atoms, 75 k-points, 432-point k-mesh for the density of states): 16 to 22 min each on 16 vCPUs (Intel Xeon).", "Of these, the runs added for the analysis of the shells (methods run: r²SCAN) used 4.1 vCPU-hours.", "Of these, the runs added for the analysis of the band edges (methods run: r²SCAN) used 5.8 vCPU-hours.", "A calculation may also rest on runs that weren't added for it."]}}